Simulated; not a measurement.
{"formula": "Hf2TaZn", "space_group": "P4/mmm", "property": "orbital make-up of the electronic states", "method": {"name": "r²SCAN, with Löwdin's projections of the states", "program": "our DFT code", "known_error": "In our tests on 61 crystals, our DFT code and VASP agreed within 0.05 eV on a centre and 1 point on a share nine times in ten, but another choice of orbitals often changes a share by 10 to 60% of itself, and typically moves a centre by 0.1 eV, or by 0.3 for an early metal's d and 0.7 for a metal's p."}, "notes": ["Our DFT code projects the states on free atoms' orbitals, made orthogonal by Löwdin's method, and our own script averages over energy, so counts and shares are approximate.", "A shell's centre is the mean energy of the middle 80% of its filled states, over all its element's atoms, and its marks are the means around their 10% and 90% points. Its count includes its share of the bonds, so a formally empty shell has one too.", "In our tests against measurement (in arXiv:1505.05245 and arXiv:2007.11150), r²SCAN put the d states of Zn and Cd 1.6 to 3.2 eV too high.", "Energies are from the Fermi level, and states are counted down to −17 eV. A shell may have gaps between its marks, so its centre is a mean and needn't be a level. Weight in a distant band can pull a mark far out, and the centre too.", "Densities of states are of both spins, and are converged to about 5%, except beside narrow peaks and in dips. Those at the Fermi level are averaged over about 0.1 eV, so beside a steep edge they take in its tail.", "The rest of the states lies in shells that aren't named, such as most elements' outer s, or in no orbital, as between the atoms. Most metals' empty p shells aren't projected on, so their neighbours' counts and shares take in part of that weight.", "These states are calculated without spin–orbit coupling, which would split Hf 5d and Ta 5d."], "values": {"filled_shells": {"Hf 5d": {"electrons_per_atom": 3.2, "centre_eV": -1.83, "lower_mark_eV": -4.5, "upper_mark_eV": -0.3}, "Ta 5d": {"electrons_per_atom": 4.0, "centre_eV": -1.7, "lower_mark_eV": -3.4, "upper_mark_eV": -0.3}, "Zn 3d": {"electrons_per_atom": 9.9, "centre_eV": -7.28, "lower_mark_eV": -7.4, "upper_mark_eV": -7.1}}, "states_at_the_fermi_level_per_eV_per_atom": 0.94, "mean_states_per_eV_per_atom_in_ranges_from_the_fermi_level": {"−1.5 to 0 eV": 0.94, "−0.3 to 0 eV": 1.04, "0 to 0.3 eV": 0.87, "0 to 1.5 eV": 0.64}, "shares_at_the_fermi_level_percent": {"Hf 5d": 49, "Ta 5d": 30, "Zn 3d": 1, "the rest": 20}, "states_at_the_fermi_level_per_eV_per_atom_of_its_element": {"Hf 5d": 0.92, "Ta 5d": 1.13, "Zn 3d": 0.02}}, "structure": {"cell": {"a": 3.258, "c": 7.224}, "sites": [["Hf", "2g", 0, 0, 0.26], ["Ta", "1c", 0.5, 0.5, 0], ["Zn", "1d", 0.5, 0.5, 0.5]], "relaxed_in": "r²SCAN", "starting_structure": "a calculated one from the Alexandria database"}, "ground_state": {"method": "r²SCAN", "program": "our DFT code", "energy_above_hull_meV_per_atom": 96, "magnetic_order": "none"}, "notes_on_the_results": {"notes": ["Within 1.5 eV of the Fermi level the density of states, per eV and atom and averaged over about 0.1 eV, is highest (1.32) at −0.55 eV. It stays above half of that from −0.93 to +0.53 eV. Within 1.5 eV of the Fermi level it is lowest (0.35) at +1.15 eV."]}, "run_times": {"this_property": ["Our DFT code, r²SCAN single point with density of states (4 atoms, 605 k-points, 3,600-point k-mesh for the density of states): 34 s on 4 vCPUs (Intel Xeon)."]}}